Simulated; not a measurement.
{"series": "Ions by the loss of X from Al(NiPr2)X2, in the gas", "what_changes": "the ligand X", "about": "These values are gathered from the members' own records, and the series may have further members that aren't given here. A pair of members is compared in the methods that have both. The methods disagree on it if two put it in opposite orders, each by more than any stated margin, and it's otherwise too close to tell if one is within that margin. Signs are counted likewise. A percentage is null where the mean size is within the margin. Agreement between methods doesn't show that they're right.", "quantities": [{"quantity": "the threshold at 0 K of dissociative attachment, with the electron on what is lost, in eV", "methods_and_checks": ["A threshold is the least energy that an electron has to bring for the parts at rest, with no barrier or resonance calculated, and a negative one means that the step gives out energy. Single points in PySCF, in a triple-zeta basis with diffuse functions (quadruple zeta for CCSD(T)), on ωB97X-D3(BJ) structures, with a shared spin–orbit shift and, unless the value is vertical, zero-point energy. A member may never have been made. Each ion has the lowest form that any start reached. Other isomers weren't searched for, and may lie lower. Thresholds of attachment aren't checked against measurements."], "members": [{"member": "e⁻ + AlH2(NiPr2) → AlH(NiPr2) + H⁻ (X = H)", "ωB97M-V": 2.97, "PBE0-D3(BJ)": 2.83, "r²SCAN-D4": 2.76, "B2GP-PLYP-D3(BJ)": 3.05, "CCSD(T)": 2.92}, {"member": "e⁻ + AlMe2(NiPr2) → AlMe(NiPr2) + CH3⁻ (X = Me)", "ωB97M-V": 3.64, "PBE0-D3(BJ)": 3.47, "r²SCAN-D4": 3.38, "B2GP-PLYP-D3(BJ)": 3.53}, {"member": "e⁻ + AlCl2(NiPr2) → AlCl(NiPr2) + Cl⁻ (X = Cl)", "ωB97M-V": 1.62, "PBE0-D3(BJ)": 1.45, "r²SCAN-D4": 1.42, "B2GP-PLYP-D3(BJ)": 1.54}], "agreement": {"margin": 0.05, "all methods": {"on_each_member's_sign": {"agree": 3, "disagree": 0}, "on_each_pair's_order": {"agree": 3, "disagree": 0}}, "PBE0-D3(BJ) against ωB97M-V": {"on_each_member's_sign": {"agree": 3, "disagree": 0}, "on_each_pair's_order": {"agree": 3, "disagree": 0}, "mean_difference": -0.16, "mean_absolute_difference_as_percent_of_the_mean_size": 5.8, "mean_absolute_difference_in_changes_between_members_as_percent_of_their_mean_size": 1.5}, "r²SCAN-D4 against ωB97M-V": {"on_each_member's_sign": {"agree": 3, "disagree": 0}, "on_each_pair's_order": {"agree": 3, "disagree": 0}, "mean_difference": -0.223, "mean_absolute_difference_as_percent_of_the_mean_size": 8.1, "mean_absolute_difference_in_changes_between_members_as_percent_of_their_mean_size": 3.0}, "B2GP-PLYP-D3(BJ) against ωB97M-V": {"on_each_member's_sign": {"agree": 3, "disagree": 0}, "on_each_pair's_order": {"agree": 3, "disagree": 0}, "mean_difference": -0.0367, "mean_absolute_difference_as_percent_of_the_mean_size": 3.3, "mean_absolute_difference_in_changes_between_members_as_percent_of_their_mean_size": 9.4}}}, {"quantity": "the threshold at 0 K of dissociative ionisation, in eV", "methods_and_checks": ["A threshold is the least energy that an electron has to bring for the parts at rest, with no barrier or resonance calculated, and a negative one means that the step gives out energy. Single points in PySCF, in a triple-zeta basis with diffuse functions (quadruple zeta for CCSD(T)), on ωB97X-D3(BJ) structures, with a shared spin–orbit shift and, unless the value is vertical, zero-point energy. A member may never have been made. Each ion has the lowest form that any start reached. Other isomers weren't searched for, and may lie lower. The check that follows covers only the members that are marked as within it. On 16 measured thresholds of dissociative ionisation (of halomethanes, three hydrides and three carbonyls), ωB97M-V is off by a mean of 0.25 eV (2.1%), which passes the limit of 3% that was set beforehand, as do its trends."], "members": [{"member": "e⁻ + AlH2(NiPr2) → AlH(NiPr2)⁺ + H + 2 e⁻ (X = H)", "ωB97M-V": 9.41, "PBE0-D3(BJ)": 9.29, "r²SCAN-D4": 9.37, "B2GP-PLYP-D3(BJ)": 9.4, "CCSD(T)": 9.53}, {"member": "e⁻ + AlMe2(NiPr2) → AlMe(NiPr2)⁺ + CH3 + 2 e⁻ (X = Me)", "ωB97M-V": 9.02, "PBE0-D3(BJ)": 8.91, "r²SCAN-D4": 8.83, "B2GP-PLYP-D3(BJ)": 8.97}, {"member": "e⁻ + AlCl2(NiPr2) → AlCl(NiPr2)⁺ + Cl + 2 e⁻ (X = Cl)", "ωB97M-V": 11.27, "PBE0-D3(BJ)": 11.19, "r²SCAN-D4": 11.25, "B2GP-PLYP-D3(BJ)": 11.27}], "agreement": {"margin": 0.05, "all methods": {"on_each_member's_sign": {"agree": 3, "disagree": 0}, "on_each_pair's_order": {"agree": 3, "disagree": 0}}, "PBE0-D3(BJ) against ωB97M-V": {"on_each_member's_sign": {"agree": 3, "disagree": 0}, "on_each_pair's_order": {"agree": 3, "disagree": 0}, "mean_difference": -0.103, "mean_absolute_difference_as_percent_of_the_mean_size": 1.0, "mean_absolute_difference_in_changes_between_members_as_percent_of_their_mean_size": 1.8}, "r²SCAN-D4 against ωB97M-V": {"on_each_member's_sign": {"agree": 3, "disagree": 0}, "on_each_pair's_order": {"agree": 3, "disagree": 0}, "mean_difference": -0.0833, "mean_absolute_difference_as_percent_of_the_mean_size": 0.8, "mean_absolute_difference_in_changes_between_members_as_percent_of_their_mean_size": 7.6}, "B2GP-PLYP-D3(BJ) against ωB97M-V": {"on_each_member's_sign": {"agree": 3, "disagree": 0}, "on_each_pair's_order": {"agree": 3, "disagree": 0}, "mean_difference": -0.02, "mean_absolute_difference_as_percent_of_the_mean_size": 0.2, "mean_absolute_difference_in_changes_between_members_as_percent_of_their_mean_size": 2.2}}}, {"quantity": "the threshold at 0 K of dissociative attachment, with the electron on what remains, in eV", "methods_and_checks": ["A threshold is the least energy that an electron has to bring for the parts at rest, with no barrier or resonance calculated, and a negative one means that the step gives out energy. Single points in PySCF, in a triple-zeta basis with diffuse functions (quadruple zeta for CCSD(T)), on ωB97X-D3(BJ) structures, with a shared spin–orbit shift and, unless the value is vertical, zero-point energy. A member may never have been made. Each ion has the lowest form that any start reached. Other isomers weren't searched for, and may lie lower. Thresholds of attachment aren't checked against measurements."], "members": [{"member": "e⁻ + AlH2(NiPr2) → AlH(NiPr2)⁻ + H (X = H)", "ωB97M-V": 2.52, "PBE0-D3(BJ)": 2.38, "r²SCAN-D4": 2.46, "B2GP-PLYP-D3(BJ)": 2.55, "CCSD(T)": 2.46}, {"member": "e⁻ + AlMe2(NiPr2) → AlMe(NiPr2)⁻ + CH3 (X = Me)", "ωB97M-V": 2.63, "PBE0-D3(BJ)": 2.53, "r²SCAN-D4": 2.44, "B2GP-PLYP-D3(BJ)": 2.59}, {"member": "e⁻ + AlCl2(NiPr2) → AlCl(NiPr2)⁻ + Cl (X = Cl)", "ωB97M-V": 3.37, "PBE0-D3(BJ)": 3.35, "r²SCAN-D4": 3.47, "B2GP-PLYP-D3(BJ)": 3.42}], "agreement": {"margin": 0.05, "all methods": {"on_each_member's_sign": {"agree": 3, "disagree": 0}, "on_each_pair's_order": {"agree": 2, "disagree": 0, "too_close_to_tell": 1}}, "PBE0-D3(BJ) against ωB97M-V": {"on_each_member's_sign": {"agree": 3, "disagree": 0}, "on_each_pair's_order": {"agree": 3, "disagree": 0}, "mean_difference": -0.0867, "mean_absolute_difference_as_percent_of_the_mean_size": 3.1, "mean_absolute_difference_in_changes_between_members_as_percent_of_their_mean_size": 14.1}, "r²SCAN-D4 against ωB97M-V": {"on_each_member's_sign": {"agree": 3, "disagree": 0}, "on_each_pair's_order": {"agree": 2, "disagree": 0, "too_close_to_tell": 1}, "mean_difference": -0.05, "mean_absolute_difference_as_percent_of_the_mean_size": 4.1, "mean_absolute_difference_in_changes_between_members_as_percent_of_their_mean_size": 34.1}, "B2GP-PLYP-D3(BJ) against ωB97M-V": {"on_each_member's_sign": {"agree": 3, "disagree": 0}, "on_each_pair's_order": {"agree": 2, "disagree": 0, "too_close_to_tell": 1}, "mean_difference": 0.0133, "mean_absolute_difference_as_percent_of_the_mean_size": 1.4, "mean_absolute_difference_in_changes_between_members_as_percent_of_their_mean_size": 10.6}}}]}